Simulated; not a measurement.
{"formula": "Sr7Y6SeF30", "space_group": "R-3", "property": "electric field gradients and quadrupole couplings", "method": {"name": "r²SCAN", "program": "dft", "known_error": "In our tests on 74 crystals, 83 quadrupole couplings of various elements lay typically 10% from the measured ones, and within 25% four times in five, though small ones can be far off."}, "notes": ["The gradients are for atoms at rest. Vzz is the tensor's principal value of largest size. A coupling is the size of eQVzz/h, for the isotope's tabulated quadrupole moment Q (Stone, IAEA, INDC(NDS)-0833, 2021). A site's number counts its element's sites in the structure's order.", "The remaining notes are on the crystal's structure and ground state.", "The gap of a halide in r²SCAN is typically 25 to 35% too narrow, by our tests."], "structure": {"cell": {"a": 14.469, "c": 9.849}, "sites": [["Sr", "3a", 0, 0, 0], ["Sr", "18f", 0.0108, 0.4353, 0.6722], ["Y", "18f", 0.0521, 0.8668, 0.3246], ["Se", "3b", 0, 0, 0.5], ["F", "18f", 0.0235, 0.4424, 0.9245], ["F", "18f", 0.0282, 0.4257, 0.422], ["F", "18f", 0.0394, 0.8996, 0.7528], ["F", "18f", 0.0511, 0.8651, 0.087], ["F", "18f", 0.0579, 0.2319, 0.5038]], "relaxed_in": "r²SCAN", "starting_structure": "a guess, made by putting other elements into another crystal's structure, and relaxing or resizing it with learned potentials"}, "values": {"sites": {"Sr1": {"Vzz_1e21_V_per_m2": 8.66, "asymmetry": 0.0, "Vzz_axis": "along c", "isotope": "87Sr", "quadrupole_coupling_size_MHz": 63.9, "highest_NQR_line_MHz": 10.6}, "Sr2": {"Vzz_1e21_V_per_m2": 5.12, "asymmetry": 0.39, "Vzz_axis": "towards a neighbouring F", "isotope": "87Sr", "quadrupole_coupling_size_MHz": 37.8, "highest_NQR_line_MHz": 6.22}, "Y": {"Vzz_1e21_V_per_m2": 5.05, "asymmetry": 0.3}, "Se": {"Vzz_1e21_V_per_m2": 2.81, "asymmetry": 0.0}, "F1": {"Vzz_1e21_V_per_m2": 2.19, "asymmetry": 0.54}, "F2": {"Vzz_1e21_V_per_m2": 2.28, "asymmetry": 0.57}, "F3": {"Vzz_1e21_V_per_m2": -2.47, "asymmetry": 0.73}, "F4": {"Vzz_1e21_V_per_m2": 2.11, "asymmetry": 0.44}, "F5": {"Vzz_1e21_V_per_m2": -2.84, "asymmetry": 0.76}}}, "ground_state": {"method": "r²SCAN", "program": "dft", "energy_above_hull_meV_per_atom": 0, "magnetic_order": "none"}, "notes_on_the_results": {"notes": ["The remaining notes are on the crystal's structure and ground state.", "The crystal's relaxation began in space group R3 with 44 atoms in the primitive cell, and ended within 0.03 Å of the higher symmetry of space group R-3."]}, "run_times": {"this_property": ["r²SCAN single point with electric field gradients (44 atoms, 80 k-points): 22 s on 16 vCPUs (AMD EPYC)."]}}